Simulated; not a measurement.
{"formula": "Y5CS5", "space_group": "C2/m", "property": "Bader charges", "method": {"name": "r²SCAN, with Bader's analysis of the density", "program": "our DFT code", "known_error": "In our tests on over 100 crystals, our DFT code's and VASP's mean charges of an element differed by 0.01 e in the median, and by about 0.3 e at most, in perchlorates, where our DFT code's match a calculation with all the electrons."}, "notes": ["Sites are numbered by element in the order of the structure's list, and are given only where an element's atoms differ by 0.05 e or more.", "A Bader charge is not an oxidation state: in a salt it's usually smaller, and in an alloy it also counts how the atoms share the space.", "Our own script averages the atoms' charges, and gives any maximum of the density on a bond between two like atoms of a non-metal or metalloid to those atoms.", "Electrons between the atoms, as in an electride, count as an atom's unless the density has a maximum there."], "values": {"mean_charges_e": {"Y": 1.91, "C": -2.32, "S": -1.44}, "charges_of_unlike_sites_e": {"S1": -1.39, "S2": -1.46, "S3": -1.46}, "mean_basin_volumes_Å3": {"Y": 14.6, "C": 22.9, "S": 29.5}}, "structure": {"cell": {"a": 12.296, "b": 5.447, "c": 7.667, "beta": 108.57}, "sites": [["Y", "2a", 0, 0, 0], ["Y", "4i", 0.3452, 0, 0.6857], ["Y", "4i", 0.351, 0, 0.1612], ["C", "2b", 0, 0.5, 0], ["S", "2d", 0, 0.5, 0.5], ["S", "4i", 0.1692, 0, 0.8371], ["S", "4i", 0.1758, 0, 0.3306]], "relaxed_in": "r²SCAN", "starting_structure": "a calculated one from the Alexandria database"}, "ground_state": {"method": "r²SCAN", "program": "our DFT code", "energy_above_hull_meV_per_atom": 19, "magnetic_order": "none"}, "notes_on_the_results": {"notes": ["The remaining notes are on the crystal's structure and ground state.", "The ground state's Fermi level lies about 0.8 eV above a gap of about 0.7 eV, with 1 electron between them for every 11 atoms."]}, "run_times": {"this_property": ["Our DFT code, r²SCAN single point with Bader charges (11 atoms, 420 k-points): 13 s on 16 vCPUs (AMD EPYC)."]}}